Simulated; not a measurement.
{"formula": "AgBr", "space_group": "Fm-3m", "property": "the electronic and static permittivities, Born charges and optical vibrations at Γ", "method": {"name": "the dielectric response, starting from the crystal as relaxed in B3LYP", "program": "our DFT code", "run_in": "B3LYP", "as_run": ["Our DFT code calculated the response to a field and the vibrations at Γ by perturbation theory in B3LYP, for the relaxed crystal."], "by_quantity": ["birefringence: B3LYP, of the electrons alone, at long wavelengths; in size", "refractive index: B3LYP, of the electrons alone, at long wavelengths"], "in_general": "Perturbation theory gives the electronic permittivity and, except in most magnets, the Born charges. Where it can't take the ground state's functional, another stands in. Harmonic vibrations give the ions' part. Against measurements, r²SCAN's electronic permittivity was typically 5% off (HSE06's 2%), at worst 31% high or 66% low, and the top frequency 3%. Across 120 crystals, r²SCAN's static permittivity was typically 4% off below 20, and 21% above. Our DFT code gives the electrons' response and force constants. A repeat uses VASP. Our own scripts take slopes where runs give only forces or Berry phases, impose symmetry and sum rules, find the modes, and apply Gonze and Lee's formulas."}, "notes": ["Our DFT code calculated the response to a field and the vibrations at Γ by perturbation theory in B3LYP, for the relaxed crystal."], "values": {"electronic_permittivity": 4.64, "static_permittivity": 22.4, "refractive_index": 2.155, "birefringence": 0, "lowest_optical_vibration_at_Γ_in_cm⁻¹": 53, "highest_vibration_at_Γ_without_the_longitudinal_shift_in_cm⁻¹": 53, "highest_vibration_at_Γ_with_the_longitudinal_shift_in_cm⁻¹": 116}, "structure": {"cell": {"a": 5.966}, "sites": [["Ag", "4a", 0, 0, 0], ["Br", "4b", 0.5, 0.5, 0.5]], "relaxed_in": "B3LYP", "starting_structure": "a measured one from the Crystallography Open Database"}, "notes_on_the_results": {"notes": ["Electronic permittivity ε∞, with the ions held: 4.64. Well below the gap and above the vibrations, the mean gives a refractive index of 2.155.", "Born charges in e, as means over directions: Ag +1.57, Br −1.57.", "Static permittivity, with the ions free and the cell held: 22.4. The ions' part comes from the vibration at 53 cm⁻¹, whose kinetic energy is 57% Br and 43% Ag.", "Optical vibrations at Γ, without the longitudinal shift, in cm⁻¹: 53* (×3). Those marked * are infrared-active. With the field that a long polar wave brings, the highest frequency in any direction is 116 cm⁻¹."]}, "run_times": {"this_calculation": ["Our DFT code, B3LYP DFPT Γ-point phonons with their ground state (2 atoms, 7×7×7 k-mesh): 89 s on 16 vCPUs (Intel Xeon).", "Our DFT code, B3LYP single point (2 atoms, 5×5×5 k-mesh): 3 s on 16 vCPUs (Intel Xeon).", "Our DFT code, B3LYP DFPT permittivity and Born charges with their ground state, 2 runs (2 atoms): 7 s (5×5×5 k-mesh) and 41 s (7×7×7 k-mesh) on 16 vCPUs (Intel Xeon).", "Together these used 37 vCPU-minutes."]}}